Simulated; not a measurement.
{"formula": "SrInAs", "space_group": "P3m1", "property": "relaxed structure and formation energy", "method": {"name": "r²SCAN+rVV10", "program": "dft"}, "notes": ["A learned potential took the relaxation's first steps, and DFT finished it. No distortion of lower symmetry was looked for, except any that an order of spins or orbitals brings, so the crystal may be unstable against one.", "The hull is built from a list of measured and predicted phases of these elements, in the same method. Most of those were relaxed by a learned potential and then loosely by DFT, which in a few left the potential's cell as it was.", "The formation energy is relative to fcc Sr (ferromagnetic in r²SCAN+rVV10, unlike the real metal; the moments lower that metal by about 8 meV per Sr atom), fcc In and grey As."], "caution": "Some of these results are doubtful; see the notes after them.", "values": {"formation_energy_eV_per_atom": -0.864, "energy_above_hull_meV_per_atom": 97, "cohesive_energy_eV_per_atom": 3.41, "band_gap_eV": 0.58, "gap_is_direct": false, "least_direct_gap_eV": 0.74, "density_g_per_cm3": 5.18, "volume_Å3_per_atom": 29.63, "magnetic_order": "none", "dimensions_of_bonding": 3, "is_polar": true, "nearest_neighbours_Å": {"In–As": 2.79, "Sr–As": 3.08}, "neighbours": {"Sr": "3 As at 3.08 Å and 3 In at 3.49 Å", "In": "3 As at 2.79 Å and 3 Sr at 3.49 Å", "As": "3 In at 2.79 Å and 3 Sr at 3.08 Å [AsIn₃Sr₃ octahedron, angles 85 to 101°]"}, "lowest_mixture_of_other_formulas": [{"formula": "Sr3InAs3", "space_group": "Pnma", "share_of_atoms": 0.583, "formation_energy_eV_per_atom": -1.219, "structure_is_by_analogy": true}, {"formula": "SrIn4", "space_group": "I4/mmm", "share_of_atoms": 0.208, "formation_energy_eV_per_atom": -0.404, "structure_is_from": "the Materials Project"}, {"formula": "SrIn2As2", "space_group": "P6_3/mmc", "share_of_atoms": 0.208, "formation_energy_eV_per_atom": -0.797, "structure_is_from": "the Materials Project"}], "energy_above_that_mixture_meV_per_atom": 97}, "structure": {"cell": {"a": 4.298, "c": 5.556}, "sites": [["Sr", "1a", 0, 0, 0], ["In", "1b", "1/3", "2/3", 0.4421], ["As", "1c", "2/3", "1/3", 0.6719]], "relaxed_in": "r²SCAN+rVV10", "before_relaxation": {"source": "a calculated one from the Alexandria database", "space_group": "P3m1", "cell": {"a": 4.359, "c": 5.607}, "sites": [["Sr", "1a", 0, 0, 0], ["In", "1b", "1/3", "2/3", 0.4449], ["As", "1c", "2/3", "1/3", 0.6779]]}}, "notes_on_the_results": {"notes": ["With a gap as narrow as this crystal's, r²SCAN+rVV10 can put the wrong valley lowest, as it does in Ge.", "Through its 3 As, Sr shares edges with 3 In, and corners with 6 Sr (Sr–As–Sr 89°) and 3 In. Through its 3 As, In shares edges with 3 Sr, and corners with 3 Sr and 6 In (In–As–In 101°).", "Another structure of this formula, one from Alexandria in space group Pnma, lies 83 meV per atom below the crystal. That structure has a formation energy of −0.947 eV per atom and 29.1 Å³ per atom, and is listed with 12 atoms in its primitive cell. On its own mesh of k-points, that structure's gap is zero in r²SCAN+rVV10.", "No moments survive from a start with parallel spins.", "The band gap is indirect, from a point near k = (0.04, 0.01, 0.5) to a point near k = (0.4, 0, 0.14). The least direct gap lies at A. Here k is in the reciprocal axes of the conventional cell.", "At its size, the gap in r²SCAN+rVV10 is typically 20 to 40% too narrow, by our tests, and can be under half the real one."], "on_the_method": {"known_error": "On compounds with a large volume per atom in our tests, it missed measured formation enthalpies by 0.06 eV per atom and volumes by 1.7% on average. Its competing phases and elements may have used any of our builds. Put on one zero, their energies agreed within 0.13 meV per atom in nine of ten, but about one magnetic run in fifty ended in another state."}}, "run_times": {"relaxation_and_ground_state": ["The learned potential PET-MAD, first guess at the structure, which DFT may not use (3 atoms): 11 s on 4 vCPUs (Intel Xeon).", "r²SCAN+rVV10 single point, 2 runs (3 atoms): 4 s (108 k-points, spin-polarised) and 4 s (525 k-points) on 4 vCPUs (AMD EPYC).", "r²SCAN+rVV10 relaxation (3 atoms, 288 k-points, 5 steps): 6 s on 4 vCPUs (AMD EPYC).", "r²SCAN+rVV10 single point with band energies, 5 runs (3 atoms, 288 k-points): from 4 s (bands at 27 k-points) to 6 s (bands at 172 k-points) on 4 vCPUs (AMD EPYC), summing to 22 s.", "Together these used 3.1 vCPU-minutes."]}}